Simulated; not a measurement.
{"formula": "Zr2Nb", "space_group": "C2/m", "property": "relaxed structure and formation energy", "method": {"name": "r²SCAN", "program": "dft", "known_error": "On alloys and other crystals with few anions or none in our tests, it missed measured formation enthalpies by 0.05 eV per atom and volumes by 1.5% on average. Its competing phases and elements may have used any of our builds. Put on one zero, their energies agreed within 0.13 meV per atom in nine of ten, but about one magnetic run in fifty ended in another state."}, "notes": ["A learned potential took the relaxation's first steps, and DFT finished it. No distortion of lower symmetry was looked for, except any that an order of spins or orbitals brings, so the crystal may be unstable against one.", "The hull is built from a list of measured and predicted phases of these elements, in the same method. Most of those were relaxed by a learned potential and then loosely by DFT, which in a few left the potential's cell as it was.", "In our tests the cohesive energies of 22 transition metals missed by 0.4 eV per atom on average, and a compound carries its elements' errors in proportion.", "The states at the Fermi level are averaged over about 0.1 eV.", "A label such as Zr1 counts that element's sites, in the structure's order.", "The formation energy is relative to ω-Zr (lower in r²SCAN than its usual form) and bcc Nb."], "values": {"formation_energy_eV_per_atom": 0.075, "energy_above_hull_meV_per_atom": 75, "cohesive_energy_eV_per_atom": 5.86, "band_gap_eV": 0.0, "states_at_fermi_level_per_eV_per_atom": 1.26, "unenhanced_sommerfeld_coefficient_mJ_per_K2_per_mol_of_atoms": 2.97, "density_g_per_cm3": 7.13, "volume_Å3_per_atom": 21.39, "magnetic_order": "none", "dimensions_of_bonding": 3, "is_polar": false, "nearest_neighbours_Å": {"Nb–Nb": 2.62, "Zr–Nb": 2.85}, "neighbours": {"Zr1": "5 Nb (2 at 2.85, 1 at 2.97 and 2 at 3.50 Å) and 8 Zr at 3.08 to 3.40 Å", "Zr2": "5 Nb (1 at 2.99, 3 at 3.10 and 1 at 3.40 Å) and 9 Zr at 3.10 to 3.44 Å", "Nb": "1 Nb at 2.62 Å and 10 Zr at 2.85 to 3.50 Å"}, "lowest_mixture_of_other_formulas": [{"formula": "Zr", "share_of_atoms": 0.667}, {"formula": "Nb", "share_of_atoms": 0.333}], "energy_above_that_mixture_meV_per_atom": 75}, "structure": {"cell": {"a": 10.475, "b": 4.925, "c": 6.07, "beta": 124.97}, "sites": [["Zr", "4i", 0.0319, 0, 0.2812], ["Zr", "4i", 0.3297, 0, 0.9155], ["Nb", "4i", 0.3566, 0, 0.4327]], "relaxed_in": "r²SCAN", "before_relaxation": {"source": "a calculated one from the Alexandria database", "space_group": "C2/m", "cell": {"a": 10.492, "b": 4.916, "c": 6.087, "beta": 125.24}, "sites": [["Zr", "4i", 0.0258, 0, 0.2761], ["Zr", "4i", 0.3285, 0, 0.9095], ["Nb", "4i", 0.353, 0, 0.4237]]}}, "notes_on_the_results": {"notes": ["Another structure of this formula, one from Alexandria in space group P4/nmm, lies 9 meV per atom below the crystal. That structure has a formation energy of 0.066 eV per atom and 21.5 Å³ per atom, and is listed with 6 atoms in its primitive cell. On its own mesh of k-points, that structure's gap is zero in r²SCAN.", "No lower state came from starting with parallel or opposed spins."]}, "run_times": {"relaxation_and_ground_state": ["The learned potential PET-MAD, first guess at the structure, which DFT may not use (6 atoms): 16 s on 4 vCPUs (AMD EPYC).", "r²SCAN single point, 13 runs (6 atoms): from 8 s (240 k-points, light settings) to 31 s (240 k-points, spin-polarised, light settings) on 4 vCPUs (AMD EPYC), summing to 3.9 min.", "r²SCAN single point, 4 runs (12 atoms, spin-polarised, light settings): from 11 s (128 k-points) to 19 s (120 k-points) on 16 vCPUs (AMD EPYC), summing to 57 s.", "r²SCAN relaxation, 2 runs (6 atoms): 11 s (288 k-points, 8 steps) and 14 s (640 k-points, 4 steps) on 16 vCPUs (AMD EPYC).", "r²SCAN single point with band energies (6 atoms, 384 k-points, bands at 446 k-points): 11 s on 16 vCPUs (AMD EPYC).", "Together these used 41 vCPU-minutes."]}}